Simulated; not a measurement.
{"formula": "RbK2CrCl6", "space_group": "P2_1/c", "property": "Bader charges", "method": {"name": "r²SCAN+U+rVV10 (U = 1 eV on Cr), with Bader's analysis of the density", "program": "our DFT code", "known_error": "In our tests on over 100 crystals, our DFT code's and VASP's mean charges of an element differed by 0.01 e in the median, and by about 0.3 e at most, in perchlorates, where our DFT code's match a calculation with all the electrons."}, "notes": ["A Bader charge is not an oxidation state: in a salt it's usually smaller, and in an alloy it also counts how the atoms share the space.", "Our own script averages the atoms' charges, and gives any maximum of the density on a bond between two like atoms of a non-metal or metalloid to those atoms.", "The remaining notes are on the crystal's structure and ground state.", "In our tests on five chlorides and bromides, the gap in r²SCAN with a U was up to 1.5 eV too narrow.", "r²SCAN+U+rVV10 can choose the wrong magnetic order, or give one to a crystal that really has none."], "caution": "The crystal's structure or ground state is in some doubt; see the notes after the results.", "values": {"mean_charges_e": {"Rb": 0.86, "K": 0.87, "Cr": 1.69, "Cl": -0.71}, "mean_basin_volumes_Å3": {"Rb": 27.4, "K": 21.7, "Cr": 9.2, "Cl": 33.3}}, "structure": {"cell": {"a": 7.103, "b": 7.744, "c": 12.64, "beta": 125.96}, "sites": [["Rb", "2a", 0, 0, 0], ["K", "4e", 0.2793, 0.0802, 0.7471], ["Cr", "2d", 0.5, 0, 0.5], ["Cl", "4e", 0.1614, 0.0554, 0.2884], ["Cl", "4e", 0.2756, 0.6578, 0.0492], ["Cl", "4e", 0.4331, 0.2409, 0.0751]], "relaxed_in": "r²SCAN+U+rVV10 (U = 1 eV on Cr)", "starting_structure": "a calculated one from the Alexandria database"}, "ground_state": {"method": "r²SCAN+U+rVV10", "program": "our DFT code", "energy_above_hull_meV_per_atom": 36, "magnetic_order": "ferromagnetic", "kind_of_order_is_decided_in_this_method": false}, "notes_on_the_results": {"notes": ["The remaining notes are on the crystal's structure and ground state.", "The magnetic order is undecided, since the lowest states are too close to rank with confidence. The spins lie 7.1 Å or more apart and hardly couple, so they would be paramagnetic at all but the lowest temperatures."]}, "run_times": {"this_property": ["Our DFT code, r²SCAN+U+rVV10 single point with Bader charges (20 atoms, 72 k-points, spin-polarised): 93 s on 16 vCPUs (Intel Xeon)."]}}